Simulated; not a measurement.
{"formula": "Sr2FeSbO6", "space_group": "P2_1/c", "property": "band gap", "method": {"name": "HSE06, without phonons or spin–orbit coupling, but for the values that name the coupling", "program": "dft", "known_error": "In our tests on 44 magnetic insulators of 3d metals, HSE06 missed the measured gap, mostly an edge of absorption, by 0.7 eV on average, and was usually too wide."}, "notes": ["Whether the gap is direct is judged in the zone of the magnetic cell, which is twice as large as the crystal's primitive cell and folds its bands.", "Excitations within a partly filled d shell can absorb light far below this gap.", "That is with the moments along c, and is only an estimate, since a magnet's band edges may be other states in the two methods.", "The remaining notes are on the crystal's structure and ground state.", "r²SCAN+U can choose the wrong magnetic order, or give one to a crystal that really has none."], "values": {"band_gap_eV": 3.48, "gap_type": "direct", "least_direct_gap_eV": 3.48, "band_gap_with_spin_orbit_eV": 3.47, "sizes_of_the_largest_moments_within_atomic_spheres_μB": {"Fe": 4.05}}, "structure": {"cell": {"a": 5.629, "b": 5.601, "c": 9.712, "beta": 125.43}, "sites": [["Sr", "4e", 0.2474, 0.0091, 0.7498], ["Fe", "2a", 0, 0, 0], ["Sb", "2d", 0.5, 0, 0.5], ["O", "4e", 0.2129, 0.2341, 0.4742], ["O", "4e", 0.2407, 0.738, 0.4742], ["O", "4e", 0.3019, 0.0032, 0.2523]], "relaxed_in": "r²SCAN+U (U = 2.5 eV on Fe)", "starting_structure": "a calculated one from the Alexandria database"}, "ground_state": {"method": "r²SCAN+U", "program": "dft", "energy_above_hull_meV_per_atom": 0, "band_gap_eV": 2.49, "band_gap_with_spin_orbit_eV": 2.48, "magnetic_order": "antiferromagnetic"}, "notes_on_the_results": {"notes": ["The gap with spin–orbit coupling is HSE06's, less the 0.01 eV that the coupling takes from the gap in r²SCAN+U on this structure."]}, "run_times": {"this_property": ["HSE06 single point (40 atoms, 16 k-points, spin-polarised): 54 s on 32 vCPUs (AMD EPYC)."]}}